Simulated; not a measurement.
{"material": "amorphous Hf₀.₈Sc₀.₂O₁.₉ on monolayer WSe₂", "family": "amorphous insulators on monolayer channels", "design": {"channel": "WSe2", "host": "Hf", "guest": "Sc", "share": 0.2, "nitrogen": 0}, "what": "one periodic stack of partly crystallised Hf₀.₈Sc₀.₂O₁.₉ and monolayer WSe₂, with two interfaces", "formula": "Hf32Sc8W12H8O80Se24", "method": "A stack is periodic, with one perfect trigonal prismatic sheet of 12 formula units between the two faces of a film of the insulator. The film was melted and quenched alone by the learned potential PET-MAD, with every mass set to 25 u, and four hydrogens on each face, which extra anions balance (two H₂O in an oxide). Restraints kept it within 21 Å, the anions apart, and each hydrogen on an anion near its face. That potential, with D3's dispersion, laid the sheet on the film and set the stack's height. Then r²SCAN+rVV10 relaxed its atoms for up to about eight steps at Γ, and r²SCAN at one other k-point lined up the sheet and the film's middle by the potentials at their atoms. The insulator's edges are medians over 6 cells of the glass alone, which PET-MAD quenched and r²SCAN relaxed. They are from PBE0 with 1/ε∞ of exact exchange, in one snapshot of PET-MAD's zero-point and 300 K vibrations. The sheet is cut from the 2H crystal, as r²SCAN+rVV10 relaxes that. Its edges are the free sheet's in HSE06, each moved as spin–orbit coupling moves r²SCAN's. The code is our DFT code, but for the crystal, the spin–orbit shifts and the glass's ε∞, which are VASP's.", "check_against_measurements": {"summary": "This method failed its check, against 20 barriers for holes by photoemission on MoS₂ and WS₂ of one or more layers. A change of insulator was 1.31 eV off (root mean square), where 0.5 was allowed and predicting no change gives 1.28. The values were 1.0 eV off, and the worst, one each of TiO₂ and ZnO, 2.5 eV. Three changes of channel on silica were 0.95 eV off, against 0.57. Six conduction edges by internal photoemission were from 0.4 eV too low to 1.4 eV too high. These figures are from before hydrogen was tethered to the anions in the melt. The channel's gap, which the barrier for electrons subtracts, is unchecked, as are the density, the permittivity and the bonds.", "properties": {}}, "caveats": ["The barriers rest on the dipoles of the film's faces, which the potential and the assumed amount of hydrogen set, and the standard errors leave that out. The potential feels no long-range field, and nothing keeps a film unpolarised. So a stack's barriers are for the film's middle, between faces whose own can differ by 2 eV. An insulator that is grown on a sheet may meet it quite differently, and its screening of the sheet's gap isn't included.", "A stack has a gap if r²SCAN gives it over 0.3 eV at its one k-point. The others are averaged in, and the mean is unsound if they are the majority.", "By our own rule, a cell is partly crystallised if its cations' strongest Bragg peak is over half a perfect crystal's. Glassy ones have 0.15 to 0.4 of it, and some lie between.", "The hybrid's gaps of these glasses can miss those of real films by about 2 eV either way. Silica's is 9.9 eV against a measured 8.9 (Afanas'ev and Stesmans, 2000).", "The quick quench leaves defects in some films, such as molecules of water, or silicon with under four anions."], "this_stack": {"electron_barrier_ev": 1.761, "hole_barrier_ev": 2.712, "r2scan_gap_at_one_k_point_ev": 2.277}, "mean_of_all_stacks": {"electron_barrier_ev": 1.656, "hole_barrier_ev": 2.814, "percent_with_a_gap": 100.0}, "partly_crystallised": true, "strongest_bragg_peak_of_the_cations": 0.545, "closest_pair_across_without_hydrogen": {"atoms": "Se–O", "angstrom": 3.01}, "hydrogens_on_no_anion": 0, "quench_ps": 14.1, "structure_from_learned_potential": {"lattice_angstrom": [[11.424, 0.0, 0.0], [-5.712, 9.894, 0.0], [0.0, 0.0, 24.85]], "sites_fractional": [["W", 0.1527, 0.6689, 0.0653], ["Se", 0.8184, 0.336, 0.9976], ["Se", 0.818, 0.3348, 0.1315], ["W", 0.3191, 0.002, 0.0651], ["Se", 0.9861, 0.6688, 0.9982], ["Se", 0.9856, 0.6688, 0.1321], ["W", 0.1532, 0.1693, 0.0646], ["Se", 0.8189, 0.8343, 0.998], ["Se", 0.8193, 0.8367, 0.1318], ["W", 0.319, 0.5027, 0.0651], ["Se", 0.9853, 0.1702, 0.9986], ["Se", 0.9838, 0.1682, 0.1295], ["W", 0.485, 0.8354, 0.065], ["Se", 0.1531, 0.5034, 0.9978], ["Se", 0.1519, 0.5016, 0.1322], ["W", 0.4849, 0.3359, 0.0648], ["Se", 0.153, 0.0016, 0.9984], ["Se", 0.1518, 0.0026, 0.1318], ["W", 0.652, 0.6691, 0.0653], ["Se", 0.3189, 0.3362, 0.9977], ["Se", 0.3178, 0.3354, 0.1319], ["W", 0.8169, 0.0007, 0.0641], ["Se", 0.4861, 0.6691, 0.9981], ["Se", 0.4852, 0.6692, 0.1323], ["W", 0.6513, 0.169, 0.0644], ["Se", 0.3188, 0.8355, 0.9981], ["Se", 0.319, 0.8357, 0.1323], ["W", 0.819, 0.5022, 0.065], ["Se", 0.4847, 0.169, 0.9978], ["Se", 0.4851, 0.1697, 0.1314], ["W", 0.9857, 0.8351, 0.065], ["Se", 0.6525, 0.5029, 0.9982], ["Se", 0.6521, 0.5021, 0.1317], ["W", 0.9854, 0.3375, 0.0645], ["Se", 0.651, 0.0016, 0.9975], ["Se", 0.6523, 0.0029, 0.1314], ["O", 0.5162, 0.4052, 0.5445], ["O", 0.4072, 0.0521, 0.5331], ["O", 0.0492, 0.5349, 0.717], ["O", 0.9054, 0.5923, 0.5998], ["O", 0.9381, 0.3695, 0.3614], ["Hf", 0.7048, 0.5479, 0.5703], ["Sc", 0.0875, 0.3905, 0.4236], ["Hf", 0.4149, 0.7056, 0.6016], ["O", 0.1599, 0.3812, 0.503], ["Sc", 0.5473, 0.3363, 0.6992], ["O", 0.5492, 0.1171, 0.2554], ["Hf", 0.3076, 0.3234, 0.7522], ["O", 0.2359, 0.314, 0.4233], ["O", 0.8883, 0.6582, 0.2884], ["O", 0.6185, 0.1405, 0.6011], ["Hf", 0.0366, 0.2009, 0.5371], ["O", 0.0547, 0.0656, 0.4791], ["O", 0.7906, 0.8488, 0.7013], ["Hf", 0.9111, 0.555, 0.6819], ["O", 0.962, 0.7783, 0.4427], ["O", 0.174, 0.0065, 0.7395], ["O", 0.2846, 0.7952, 0.5883], ["O", 0.8506, 0.5566, 0.3874], ["Hf", 0.7666, 0.2552, 0.419], ["O", 0.4015, 0.902, 0.7741], ["O", 0.2603, 0.4739, 0.7474], ["O", 0.2297, 0.1994, 0.5521], ["O", 0.7026, 0.6339, 0.4927], ["Sc", 0.7237, 0.0773, 0.5532], ["O", 0.5527, 0.8724, 0.535], ["O", 0.9124, 0.2655, 0.6964], ["O", 0.0893, 0.7579, 0.3628], ["O", 0.6012, 0.7299, 0.6292], ["O", 0.0065, 0.0179, 0.8947], ["Hf", 0.0577, 0.1182, 0.4012], ["Hf", 0.6342, 0.6439, 0.7028], ["O", 0.9222, 0.3844, 0.2584], ["O", 0.7434, 0.873, 0.4577], ["O", 0.6543, 0.141, 0.4894], ["Hf", 0.3502, 0.3836, 0.5011], ["Hf", 0.3553, 0.0452, 0.7591], ["Hf", 0.0976, 0.0387, 0.8263], ["O", 0.7408, 0.3986, 0.5482], ["Hf", 0.0981, 0.7775, 0.5883], ["O", 0.4955, 0.1099, 0.6916], ["O", 0.2443, 0.0005, 0.6259], ["O", 0.6931, 0.2861, 0.3443], ["O", 0.0927, 0.9037, 0.5367], ["O", 0.771, 0.0805, 0.3117], ["Sc", 0.2629, 0.9337, 0.3702], ["O", 0.107, 0.2684, 0.3429], ["O", 0.6298, 0.0418, 0.4], ["O", 0.2147, 0.2333, 0.8188], ["O", 0.708, 0.05, 0.7365], ["O", 0.7398, 0.3627, 0.6898], ["O", 0.5232, 0.4, 0.3595], ["O", 0.4421, 0.0918, 0.347], ["Sc", 0.4878, 0.9544, 0.4722], ["O", 0.2987, 0.9158, 0.4467], ["Hf", 0.5292, 0.8798, 0.7313], ["Hf", 0.2383, 0.0461, 0.4853], ["O", 0.2978, 0.5575, 0.6452], ["O", 0.2704, 0.0153, 0.8392], ["O", 0.1905, 0.049, 0.4004], ["O", 0.9288, 0.1876, 0.4297], ["Sc", 0.7299, 0.9115, 0.38], ["Hf", 0.1153, 0.4226, 0.6776], ["O", 0.464, 0.7741, 0.4357], ["O", 0.3387, 0.2553, 0.2906], ["Hf", 0.7965, 0.8857, 0.6184], ["O", 0.0394, 0.1961, 0.2403], ["Sc", 0.5583, 0.2567, 0.5138], ["Hf", 0.8477, 0.4551, 0.3118], ["Hf", 0.9143, 0.7677, 0.3628], ["O", 0.8635, 0.0026, 0.5498], ["Hf", 0.9474, 0.2441, 0.2955], ["Hf", 0.9383, 0.454, 0.5478], ["O", 0.995, 0.9964, 0.6562], ["O", 0.39, 0.2349, 0.4711], ["O", 0.4764, 0.5271, 0.4418], ["O", 0.5265, 0.7129, 0.7435], ["Hf", 0.9176, 0.0948, 0.7083], ["Hf", 0.5113, 0.2583, 0.3044], ["O", 0.3435, 0.5376, 0.3276], ["O", 0.923, 0.9526, 0.3585], ["O", 0.4764, 0.8763, 0.6545], ["O", 0.0597, 0.6506, 0.5169], ["Hf", 0.4128, 0.9976, 0.6131], ["O", 0.8324, 0.7613, 0.575], ["Sc", 0.8963, 0.8576, 0.5008], ["O", 0.4442, 0.2402, 0.7696], ["O", 0.3569, 0.8452, 0.3274], ["Hf", 0.0352, 0.638, 0.4352], ["O", 0.8928, 0.255, 0.5449], ["Hf", 0.1904, 0.1528, 0.6343], ["O", 0.677, 0.4079, 0.2597], ["Hf", 0.3291, 0.3693, 0.3497], ["O", 0.0851, 0.251, 0.6132], ["O", 0.1257, 0.236, 0.7089], ["O", 0.7171, 0.6946, 0.3771], ["O", 0.9549, 0.0118, 0.7715], ["O", 0.9961, 0.8221, 0.806], ["O", 0.6374, 0.5116, 0.6462], ["O", 0.424, 0.5904, 0.5389], ["O", 0.5107, 0.4727, 0.7404], ["Hf", 0.564, 0.7132, 0.4842], ["Hf", 0.5627, 0.0083, 0.3226], ["Hf", 0.6524, 0.5181, 0.4198], ["O", 0.0353, 0.4731, 0.6151], ["O", 0.8197, 0.6452, 0.7256], ["O", 0.6641, 0.352, 0.4446], ["Hf", 0.3701, 0.7002, 0.3647], ["O", 0.0427, 0.7684, 0.6696], ["Hf", 0.7101, 0.1763, 0.6757], ["O", 0.1855, 0.5996, 0.4085], ["O", 0.9413, 0.4315, 0.4604], ["O", 0.7752, 0.0491, 0.6374], ["O", 0.5663, 0.8291, 0.3337], ["Hf", 0.9708, 0.8507, 0.7242], ["O", 0.3561, 0.272, 0.6735], ["H", 0.681, 0.4399, 0.2233], ["H", 0.1238, 0.1982, 0.246], ["H", 0.8248, 0.6551, 0.2621], ["H", 0.6142, 0.1518, 0.2266], ["H", 0.0226, 0.758, 0.8175], ["H", 0.3371, 0.5655, 0.7477], ["H", 0.3296, 0.0631, 0.8688], ["H", 0.0046, 0.0879, 0.9155]]}, "structure_after_r2scan": {"lattice_angstrom": [[11.424, 0.0, 0.0], [-5.712, 9.894, 0.0], [0.0, 0.0, 24.85]], "sites_fractional": [["W", 0.0394, 0.5449, 0.0702], ["Se", 0.706, 0.2123, 0.0031], ["Se", 0.7073, 0.2124, 0.1361], ["W", 0.2055, 0.8785, 0.0706], ["Se", 0.8728, 0.546, 0.0032], ["Se", 0.8728, 0.5448, 0.1375], ["W", 0.0388, 0.0444, 0.0702], ["Se", 0.7062, 0.7117, 0.0032], ["Se", 0.7056, 0.712, 0.1378], ["W", 0.2059, 0.3791, 0.0701], ["Se", 0.8716, 0.0445, 0.0032], ["Se", 0.8714, 0.0444, 0.1371], ["W", 0.3725, 0.7122, 0.0707], ["Se", 0.04, 0.3792, 0.0025], ["Se", 0.0401, 0.379, 0.1373], ["W", 0.3732, 0.2121, 0.0698], ["Se", 0.0391, 0.8776, 0.0032], ["Se", 0.039, 0.8786, 0.1381], ["W", 0.539, 0.5453, 0.0704], ["Se", 0.2062, 0.2124, 0.0033], ["Se", 0.2067, 0.2119, 0.1365], ["W", 0.7048, 0.8779, 0.0702], ["Se", 0.373, 0.5462, 0.0032], ["Se", 0.3722, 0.545, 0.1378], ["W", 0.5385, 0.0447, 0.0701], ["Se", 0.2061, 0.7123, 0.0033], ["Se", 0.2053, 0.7116, 0.1379], ["W", 0.7055, 0.3794, 0.0701], ["Se", 0.3718, 0.0444, 0.0028], ["Se", 0.3726, 0.046, 0.1375], ["W", 0.8727, 0.7121, 0.0706], ["Se", 0.5396, 0.3795, 0.0027], ["Se", 0.5383, 0.3782, 0.1374], ["W", 0.8743, 0.2126, 0.0699], ["Se", 0.5383, 0.8779, 0.0031], ["Se", 0.5393, 0.8792, 0.1379], ["O", 0.5461, 0.4417, 0.5422], ["O", 0.4401, 0.0949, 0.5319], ["O", 0.0846, 0.5655, 0.72], ["O", 0.9377, 0.6388, 0.5957], ["O", 0.9744, 0.4072, 0.3595], ["Hf", 0.734, 0.586, 0.5682], ["Sc", 0.1189, 0.4316, 0.4253], ["Hf", 0.4448, 0.7429, 0.5995], ["O", 0.193, 0.4192, 0.5028], ["Sc", 0.5831, 0.3715, 0.6975], ["O", 0.5819, 0.1531, 0.2561], ["Hf", 0.3419, 0.3513, 0.7509], ["O", 0.2603, 0.3541, 0.4189], ["O", 0.9316, 0.6967, 0.2863], ["O", 0.6535, 0.178, 0.5999], ["Hf", 0.0711, 0.239, 0.5379], ["O", 0.0871, 0.1058, 0.4782], ["O", 0.8218, 0.8834, 0.6998], ["Hf", 0.9539, 0.585, 0.678], ["O", 0.9908, 0.8137, 0.4419], ["O", 0.2103, 0.0425, 0.735], ["O", 0.3217, 0.8361, 0.5843], ["O", 0.8804, 0.5938, 0.385], ["Hf", 0.7982, 0.2912, 0.4169], ["O", 0.4364, 0.9352, 0.772], ["O", 0.3002, 0.5058, 0.7421], ["O", 0.2593, 0.2323, 0.5518], ["O", 0.7316, 0.6663, 0.4893], ["Sc", 0.7587, 0.1186, 0.5512], ["O", 0.5876, 0.9117, 0.5338], ["O", 0.9449, 0.2954, 0.6994], ["O", 0.1226, 0.7978, 0.364], ["O", 0.6284, 0.7663, 0.6297], ["O", 0.0449, 0.0435, 0.8944], ["Hf", 0.0872, 0.1549, 0.3997], ["Hf", 0.6668, 0.6757, 0.701], ["O", 0.9501, 0.4149, 0.2563], ["O", 0.7761, 0.9112, 0.456], ["O", 0.687, 0.1797, 0.4876], ["Hf", 0.3831, 0.4241, 0.4985], ["Hf", 0.3881, 0.0769, 0.7571], ["Hf", 0.1302, 0.0663, 0.8259], ["O", 0.7719, 0.4373, 0.546], ["Hf", 0.1349, 0.8182, 0.5866], ["O", 0.53, 0.146, 0.6898], ["O", 0.2765, 0.0347, 0.6233], ["O", 0.7276, 0.3236, 0.3435], ["O", 0.1204, 0.9396, 0.5354], ["O", 0.7986, 0.1112, 0.3124], ["Sc", 0.2954, 0.9745, 0.37], ["O", 0.1345, 0.2841, 0.3339], ["O", 0.6585, 0.0759, 0.399], ["O", 0.2453, 0.2604, 0.8167], ["O", 0.7389, 0.0794, 0.7353], ["O", 0.7752, 0.3985, 0.6874], ["O", 0.5432, 0.4302, 0.3597], ["O", 0.4754, 0.1296, 0.3472], ["Sc", 0.5202, 0.9914, 0.4701], ["O", 0.3313, 0.9559, 0.4467], ["Hf", 0.5607, 0.9094, 0.7292], ["Hf", 0.2696, 0.0861, 0.485], ["O", 0.313, 0.5949, 0.6394], ["O", 0.3019, 0.0418, 0.836], ["O", 0.2222, 0.0889, 0.4], ["O", 0.96, 0.2269, 0.4271], ["Sc", 0.759, 0.9447, 0.3773], ["Hf", 0.1458, 0.4518, 0.6793], ["O", 0.4959, 0.8102, 0.4346], ["O", 0.3734, 0.2894, 0.2857], ["Hf", 0.8232, 0.9225, 0.6175], ["O", 0.0384, 0.2133, 0.2318], ["Sc", 0.5893, 0.2957, 0.5111], ["Hf", 0.8833, 0.492, 0.3096], ["Hf", 0.9437, 0.8015, 0.3614], ["O", 0.8974, 0.0434, 0.549], ["Hf", 0.9724, 0.2733, 0.2934], ["Hf", 0.9667, 0.4929, 0.5474], ["O", 0.0246, 0.0285, 0.654], ["O", 0.4185, 0.2745, 0.4687], ["O", 0.5057, 0.5658, 0.441], ["O", 0.5538, 0.7407, 0.7413], ["Hf", 0.9472, 0.123, 0.7097], ["Hf", 0.5439, 0.295, 0.3035], ["O", 0.3666, 0.5689, 0.3254], ["O", 0.953, 0.9856, 0.3586], ["O", 0.5075, 0.9128, 0.6532], ["O", 0.0974, 0.6871, 0.5166], ["Hf", 0.4483, 0.0366, 0.6113], ["O", 0.8513, 0.7983, 0.5713], ["Sc", 0.9285, 0.8984, 0.499], ["O", 0.4773, 0.272, 0.7679], ["O", 0.385, 0.8796, 0.3291], ["Hf", 0.067, 0.6774, 0.4348], ["O", 0.9288, 0.2965, 0.544], ["Hf", 0.2218, 0.1864, 0.6343], ["O", 0.7103, 0.4475, 0.2615], ["Hf", 0.3499, 0.3976, 0.3436], ["O", 0.1221, 0.2935, 0.6136], ["O", 0.1574, 0.264, 0.7084], ["O", 0.7458, 0.7295, 0.3751], ["O", 0.9881, 0.0381, 0.7709], ["O", 0.0358, 0.8509, 0.8009], ["O", 0.6612, 0.5439, 0.6431], ["O", 0.4586, 0.629, 0.538], ["O", 0.5469, 0.5048, 0.7395], ["Hf", 0.5974, 0.7513, 0.483], ["Hf", 0.5894, 0.0406, 0.3219], ["Hf", 0.6795, 0.5521, 0.4169], ["O", 0.0374, 0.498, 0.6218], ["O", 0.853, 0.6789, 0.7191], ["O", 0.6942, 0.3884, 0.4423], ["Hf", 0.3997, 0.7332, 0.3639], ["O", 0.0846, 0.7999, 0.6687], ["Hf", 0.7441, 0.2106, 0.6754], ["O", 0.2163, 0.637, 0.4088], ["O", 0.9698, 0.4696, 0.4596], ["O", 0.8092, 0.0884, 0.636], ["O", 0.5934, 0.8606, 0.3323], ["Hf", 0.0041, 0.8805, 0.7206], ["O", 0.3901, 0.3052, 0.6718], ["H", 0.7133, 0.5133, 0.2363], ["H", 0.1234, 0.2155, 0.2361], ["H", 0.9823, 0.744, 0.2548], ["H", 0.6448, 0.1849, 0.2263], ["H", 0.0656, 0.7894, 0.8121], ["H", 0.3782, 0.5975, 0.744], ["H", 0.3541, 0.068, 0.8686], ["H", 0.0019, 0.0736, 0.9195]]}, "definitions": "The barrier for holes is the channel's valence edge less the insulator's, and that for electrons is the insulator's conduction edge less the channel's. By our own rule, the glass's valence edge passes over one filled level for every 20 anions, which in oxides usually puts it 0.2 to 0.7 eV under the highest, and with nitrogen can put it further. Its conduction edge passes over up to as many empty levels that are spread over fewer than ten atoms.", "run_times": ["r²SCAN and HSE06 on the channel in our DFT code, 2 runs (3 to 12 atoms): 24 to 45 s each on 16 vCPUs (AMD EPYC, Intel Xeon).", "melt, quench and vibrations of the glass with PET-MAD, 6 runs (87 atoms): 2,039 to 2,196 s each on 4 vCPUs (AMD EPYC).", "r²SCAN relaxation of the glass in our DFT code, 6 runs (87 atoms): 123 to 295 s each on 16 vCPUs (AMD EPYC, Intel Xeon).", "levels of the glass in our DFT code, once with HSE06 and twice with dielectric-dependent PBE0, 6 runs (87 atoms): 292 to 955 s each on 16 vCPUs (AMD EPYC, Intel Xeon).", "melt and quench of the film with PET-MAD, 16 runs (128 atoms): 948 to 3,147 s each on 4 vCPUs (AMD EPYC, Intel Xeon).", "relaxation of the sheet on the film with PET-MAD and D3, 16 runs (164 atoms): 314 to 752 s each on 4 vCPUs (AMD EPYC, Intel Xeon).", "r²SCAN+rVV10 relaxation of the stack in our DFT code, 16 runs (164 atoms): 110 to 326 s each on 16 vCPUs (AMD EPYC, Intel Xeon)."]}